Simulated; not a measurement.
{"formula": "C5H9NO", "space_group": "P2_1/c", "property": "Bader charges", "method": {"name": "r²SCAN+rVV10, with Bader's analysis of the density", "program": "our DFT code", "known_error": "In our tests on over 100 crystals, our DFT code's and VASP's mean charges of an element differed by 0.01 e in the median, and by about 0.3 e at most, in perchlorates, where our DFT code's match a calculation with all the electrons."}, "notes": ["Sites are numbered by element in the order of the structure's list, and are given only where an element's atoms differ by 0.05 e or more.", "A Bader charge is not an oxidation state: in a salt it's usually smaller, and in an alloy it also counts how the atoms share the space.", "Our own script averages the atoms' charges, and gives any maximum of the density on a bond between two like atoms of a non-metal or metalloid to those atoms.", "The remaining notes are on the crystal's structure and ground state.", "In a crystal of molecules, the gap in r²SCAN+rVV10 was typically 35 to 45% narrower than by G₀W₀ in our tests."], "values": {"mean_charges_e": {"C": 0.43, "H": 0.05, "O": -1.27, "N": -1.29}, "charges_of_unlike_sites_e": {"C1": 1.5, "C2": -0.02, "C3": 0.0, "C4": 0.32, "C5": 0.35, "H1": 0.05, "H2": 0.02, "H3": 0.04, "H4": 0.05, "H5": 0.1, "H6": 0.01, "H7": 0.04, "H8": 0.07, "H9": 0.02}, "mean_basin_volumes_Å3": {"C": 8.0, "H": 5.9, "O": 17.2, "N": 10.8}}, "structure": {"cell": {"a": 6.152, "b": 11.914, "c": 7.102, "beta": 111.25}, "sites": [["C", "4e", 0.0054, 0.2132, 0.1316], ["C", "4e", 0.0452, 0.6624, 0.8729], ["C", "4e", 0.1788, 0.1047, 0.631], ["C", "4e", 0.3424, 0.0904, 0.1769], ["C", "4e", 0.3663, 0.1971, 0.6929], ["H", "4e", 0.0924, 0.6414, 0.7427], ["H", "4e", 0.1544, 0.0741, 0.4801], ["H", "4e", 0.1952, 0.6432, 1.0091], ["H", "4e", 0.2247, 0.0334, 0.7339], ["H", "4e", 0.2139, 0.0284, 0.0922], ["H", "4e", 0.4186, 0.0633, 0.3352], ["H", "4e", 0.4841, 0.1905, 0.8509], ["H", "4e", 0.4829, 0.0953, 0.1178], ["H", "4e", 0.4758, 0.1969, 0.6013], ["O", "4e", 0.1356, 0.6365, 0.3875], ["N", "4e", 0.2327, 0.1991, 0.159]], "relaxed_in": "r²SCAN+rVV10", "starting_structure": "a measured one from the Crystallography Open Database"}, "ground_state": {"method": "r²SCAN+rVV10", "program": "our DFT code", "energy_above_hull_meV_per_atom": 107, "magnetic_order": "none"}, "notes_on_the_results": {"notes": ["The remaining notes are on the crystal's structure and ground state.", "Its volume ends 8% smaller than in the measured structure from which it began. The calculation leaves out thermal and zero-point expansion."]}, "run_times": {"this_property": ["Our DFT code, r²SCAN+rVV10 single point with Bader charges (64 atoms, 90 k-points): 33 s on 16 vCPUs (Intel Xeon)."]}}